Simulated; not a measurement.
{"formula": "RbPuGeS3", "space_group": "P2_1/m", "property": "effective masses", "method": {"name": "r²SCAN+rVV10 without spin–orbit coupling or phonons, as the bare bands' conductivity masses, averaged over each edge's carriers at 300 K", "program": "The DFT code and BoltzTraP2 26.3.1"}, "notes": ["A carrier's mass is the harmonic mean over directions.", "The distance to the next band is the least at one k-point, among the states within 0.1 eV of the edge.", "A density-of-states mass is that of one band with both spins which would hold as many carriers.", "The moments are held in their order, which a real crystal may have lost at 300 K. Another order, even of nearly the same energy, can halve or double a heavy mass.", "Values are capped at 50 mₑ. A heavier mass is only rough, and the interpolation's noise can make it far too light.", "In reality an actinide's 5f bands are much changed by spin–orbit coupling and by correlation, which are left out, so the figures for any edge that is made of them are only a rough guide.", "Coordinates of k are in the reciprocal axes of the conventional cell.", "The remaining notes are on the crystal's structure and ground state.", "A partly filled 5f shell has several states in r²SCAN, and a calculation can end in one that is up to 0.1 eV per atom above the lowest, with another gap and another ranking of the magnetic orders.", "r²SCAN puts the filled 5f levels of plutonium too high and the empty ones too low, so the real gap may be much wider than r²SCAN's.", "The ground state's two gaps alone don't show whether spin–orbit coupling has inverted the bands.", "With spin–orbit coupling a gap in r²SCAN+rVV10 is usually too narrow, unless the bands are inverted, so it needn't be nearer the real one than the gap without.", "r²SCAN+rVV10 can choose the wrong magnetic order, or give one to a crystal that really has none."], "caution": "Some of these results are doubtful; see the notes after them.", "values": {"electron_mass_mₑ": 0.73, "electron_masses_by_direction_mₑ": {"along b": 0.26, "at 2° from a": 7.5, "at 2° from the normal to the ab plane": 24}, "electron_density_of_states_mass_mₑ": 1.6, "effective_density_of_conduction_states_at_300_K_per_cm3": 5.2e+19, "conduction_bottom_at": "Γ", "distance_to_the_next_conduction_band_of_its_spin_eV": 0.2, "distance_to_the_conduction_bottom_of_the_other_spin_eV": 0.04, "hole_mass_mₑ": 14, "hole_masses_by_direction_mₑ": {"along b": 5.3, "at 2° from [101]": 46, "at 14° from [10−1]": "over 50"}, "hole_density_of_states_mass_mₑ": 9.2, "effective_density_of_valence_states_at_300_K_per_cm3": 7e+20, "valence_top_at": "zone-boundary point k = (0, 0, 0.5)", "distance_to_the_next_valence_band_of_its_spin_eV": 0.0, "distance_to_the_valence_top_of_the_other_spin_eV": 0.79}, "structure": {"cell": {"a": 8.42, "b": 3.925, "c": 10.916, "beta": 107.46}, "sites": [["Rb", "2e", 0.2482, 0.25, 0.2882], ["Pu", "2e", 0.6486, 0.25, 0.155], ["Ge", "2e", 0.1289, 0.25, 0.5613], ["S", "2e", 0.0997, 0.25, 0.7643], ["S", "2e", 0.5922, 0.25, 0.8922], ["S", "2e", 0.678, 0.25, 0.4198]], "relaxed_in": "r²SCAN+rVV10", "starting_structure": "a calculated one from the Alexandria database"}, "ground_state": {"method": "r²SCAN+rVV10", "program": "dft", "energy_above_hull_meV_per_atom": 84, "magnetic_order": "ferromagnetic", "kind_of_order_is_decided_in_this_method": false}, "notes_on_the_results": {"notes": ["Spin–orbit coupling, which is left out, takes much of r²SCAN+rVV10's gap, so the real masses may be far from these, and even several times lighter.", "Holes, whose edge lies at the zone-boundary point k = (0, 0, 0.5): 5.30 mₑ along b, 46.2 at 2° from [101] and 520 at 14° from [10−1], with a harmonic mean of 14.1. Their density-of-states mass, that of one band with both spins which would hold as many carriers as all their valleys do, is 9.23 mₑ. At the edge's own wavevector, the next band of its spin lies 0.11 eV lower. Among the states within 0.1 eV of the edge, that vertical distance falls to zero. The other spin's edge lies about 0.79 eV lower.", "HSE06 puts the valence top at zone-boundary point k = (0.5, 0, −0.5), so the holes' masses may differ from these.", "The gap of these bands, 0.59 eV, is well under HSE06's, 1.42, so a light band's mass is probably too light.", "The remaining notes are on the crystal's structure and ground state.", "The ground state's moments on plutonium are the spins alone, without the orbital moments that spin–orbit coupling brings. The real moments on plutonium, and their order, may be quite different, or they may vanish.", "The magnetic order is undecided, since the lowest states are too close to rank with confidence."], "on_the_method": {"known_error": "We have no test on magnets or on bands as narrow as its holes', whose masses depend strongly on the functional, and whose real carriers often hop as small polarons."}}, "run_times": {"this_property": ["r²SCAN+rVV10 single point with band energies, 6 runs (12 atoms, 120 k-points, spin-polarised): from 48 s (bands at 253 k-points) to 3.2 min (bands at 277 k-points) on 16 vCPUs, summing to 13 min.", "BoltzTraP2, band interpolation and Boltzmann transport (12 atoms, 11 bands, 810 irreducible k-points): 30 s on 4 vCPUs (Intel Xeon).", "Together these used 3.6 vCPU-hours."]}}